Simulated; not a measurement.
{"formula": "NaBaB5O9", "space_group": "P2_1/c", "property": "spin–orbit splittings at the band edges", "method": {"name": "r²SCAN with spin–orbit coupling", "program": "dft", "known_error": "In our tests on 11 semiconductors with no atom heavier than tellurium, r²SCAN's split-off energies were typically 5% under the measured ones (in Carrier and Wei, arXiv:cond-mat/0403409), while its gaps are usually too narrow, and its spin splittings have had only one test against measurement (Sakano et al., arXiv:1205.3005)."}, "notes": ["The bands, and so the gap, were made self-consistent with spin–orbit coupling, with no atom moved.", "The crystal has an inversion, which with time reversal keeps every level twofold, so no band's spins are split.", "The remaining notes are on the crystal's structure and ground state.", "The gap in r²SCAN is typically 20 to 30% too narrow, by our tests."], "structure": {"cell": {"a": 6.592, "b": 13.967, "c": 8.42, "beta": 105.07}, "sites": [["Na", "4e", 0.0417, 0.0812, 0.3578], ["Ba", "4e", 0.4151, 0.7154, 0.4431], ["B", "4e", 0.0354, 0.1507, 0.8467], ["B", "4e", 0.0707, 0.2486, 0.6072], ["B", "4e", 0.3092, 0.5554, 0.7543], ["B", "4e", 0.3169, 0.1128, 0.711], ["B", "4e", 0.3979, 0.5561, 0.1492], ["O", "4e", -0.0036, 0.1759, 0.0059], ["O", "4e", 0.0202, 0.7357, 0.7653], ["O", "4e", 0.1004, 0.5682, 0.722], ["O", "4e", 0.2265, 0.1885, 0.5856], ["O", "4e", 0.2518, 0.1258, 0.8597], ["O", "4e", 0.2594, 0.02, 0.6329], ["O", "4e", 0.3306, 0.6457, 0.1277], ["O", "4e", 0.3845, 0.036, 0.3001], ["O", "4e", 0.449, 0.6272, 0.7467]], "relaxed_in": "r²SCAN", "starting_structure": "a calculated one from the Materials Project"}, "values": {"r²SCAN_gap_without_the_coupling_eV": 5.6, "r²SCAN_gap_with_the_coupling_eV": 5.59, "valence_top_at": "Γ", "conduction_bottom_at": "Γ", "valence_spin_splitting_meV": 0, "valence_spin_splitting_coefficient_α_eV_Å": 0, "conduction_spin_splitting_meV": 0, "conduction_spin_splitting_coefficient_α_eV_Å": 0}, "ground_state": {"method": "r²SCAN", "program": "dft", "energy_above_hull_meV_per_atom": 0, "magnetic_order": "none"}, "notes_on_the_results": {"notes": ["Without the coupling, neither edge is a threefold level that lies clear of the other bands, so no split-off energy is given."]}, "run_times": {"this_property": ["r²SCAN+SOC single point with band energies (64 atoms, 12 k-points, with a search for the band edges over many further k-points): 71 s on 16 vCPUs (AMD EPYC)."]}}